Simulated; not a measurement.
{"formula": "Ti3IrPtIn3", "space_group": "P-6", "property": "orbital make-up of the electronic states", "method": {"name": "r²SCAN, with Löwdin's projections of the states", "program": "our DFT code", "known_error": "In our tests on 61 crystals, our DFT code and VASP agreed within 0.05 eV on a centre and 1 point on a share nine times in ten, but another choice of orbitals often changes a share by 10 to 60% of itself, and typically moves a centre by 0.1 eV, or by 0.3 for an early metal's d and 0.7 for a metal's p."}, "notes": ["Our DFT code projects the states on free atoms' orbitals, made orthogonal by Löwdin's method, and our own script averages over energy, so counts and shares are approximate.", "A shell's centre is the mean energy of the middle 80% of its filled states, over all its element's atoms, and its marks are the means around their 10% and 90% points. Its count includes its share of the bonds, so a formally empty shell has one too.", "Energies are from the Fermi level, and states are counted down to −12 eV, or −17 for Ti 3d, In 5s and In 5p. A shell may have gaps between its marks, so its centre is a mean and needn't be a level. Weight in a distant band can pull a mark far out, and the centre too.", "Densities of states are of both spins, and are converged to about 5%, except beside narrow peaks and in dips. Those at the Fermi level are averaged over about 0.1 eV, so beside a steep edge they take in its tail.", "The rest of the states lies in shells that aren't named, such as most elements' outer s, or in no orbital, as between the atoms. Most metals' empty p shells aren't projected on, so their neighbours' counts and shares take in part of that weight.", "These states are calculated without spin–orbit coupling, which would split In 5p, Ir 5d and Pt 5d."], "caution": "The crystal's structure or ground state is in some doubt; see the notes after the results.", "structure": {"cell": {"a": 7.389, "c": 3.025}, "sites": [["Ti", "3j", 0.0744, 0.3245, 0], ["Ir", "1b", 0, 0, 0.5], ["Pt", "1d", "1/3", "2/3", 0.5], ["In", "3k", 0.4316, 0.3361, 0.5]], "relaxed_in": "r²SCAN", "starting_structure": "a calculated one from the Open Quantum Materials Database"}, "values": {"filled_shells": {"Ti 3d": {"electrons_per_atom": 2.9, "centre_eV": -2.18, "lower_mark_eV": -5.1, "upper_mark_eV": -0.3}, "Ir 5d": {"electrons_per_atom": 7.9, "centre_eV": -3.53, "lower_mark_eV": -5.0, "upper_mark_eV": -2.1}, "Pt 5d": {"electrons_per_atom": 8.9, "centre_eV": -4.11, "lower_mark_eV": -5.3, "upper_mark_eV": -2.4}, "In 5s": {"electrons_per_atom": 1.1, "centre_eV": -6.33, "lower_mark_eV": -9.2, "upper_mark_eV": -2.3}, "In 5p": {"electrons_per_atom": 2.4, "centre_eV": -3.45, "lower_mark_eV": -7.4, "upper_mark_eV": -0.8}}, "states_at_the_fermi_level_per_eV_per_atom": 0.49, "mean_states_per_eV_per_atom_in_ranges_from_the_fermi_level": {"−1.5 to 0 eV": 0.56, "−0.3 to 0 eV": 0.55, "0 to 0.3 eV": 0.46, "0 to 1.5 eV": 1.07}, "shares_at_the_fermi_level_percent": {"Ti 3d": 67, "In 5p": 11, "Pt 5d": 8, "Ir 5d": 6, "In 5s": 2, "the rest": 6}, "states_at_the_fermi_level_per_eV_per_atom_of_its_element": {"Ti 3d": 0.87, "Ir 5d": 0.25, "Pt 5d": 0.32, "In 5s": 0.027, "In 5p": 0.14}}, "ground_state": {"method": "r²SCAN", "program": "our DFT code", "energy_above_hull_meV_per_atom": 2, "magnetic_order": "ferrimagnetic", "kind_of_order_is_decided_in_this_method": false}, "notes_on_the_results": {"notes": ["Within 1.5 eV of the Fermi level the density of states, per eV and atom and averaged over about 0.1 eV, is highest (1.79) at +1.35 eV. Within 1.5 eV of the Fermi level it is lowest (0.40) at +0.10 eV.", "The remaining notes are on the crystal's structure and ground state.", "DFT often gives a metal weak moments that the real one lacks, so this one's may not be real.", "In its magnetic order, a distortion strains the crystal by up to 0.3% and shifts atoms by up to 0.03 Å, which is averaged out in the structure that is given."]}, "run_times": {"this_property": ["Our DFT code, r²SCAN single point with density of states (8 atoms, 432 k-points, 2,420-point k-mesh for the density of states, spin-polarised): 2.6 min on 16 vCPUs (AMD EPYC)."]}}